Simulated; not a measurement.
{"formula": "RbAc2PaS6", "space_group": "R3", "property": "refractive index and optical absorption", "method": {"name": "r²SCAN+rVV10 by independent particles, moved to HSE06's gap, without excitons, local fields, phonons or spin–orbit coupling", "program": "dft", "known_error": "In our tests on 54 crystals with direct gaps over 1.2 eV, it missed the refractive index measured below the gap by 3% on average, while Abbe numbers were about a quarter too high, and absorption near the edge was often only half the measured."}, "notes": ["If p, d or f levels of Pa form a band edge, spin–orbit coupling mixes them, which can brighten a weak or forbidden transition, though not one that parity forbids, and can shrink the spread between polarisations. r²SCAN+rVV10 misplaces the f levels of Pa, so the transitions from or to them are unreliable.", "The onsets share the error of HSE06's gap. In our three tests on gaps that end in an empty f level, HSE06 without spin–orbit coupling lay 0 to 1.1 eV above the measured optical gap.", "Coordinates of k are in the reciprocal axes of the conventional cell.", "The remaining notes are on the crystal's structure and ground state.", "Few compounds of Pa have been made, so a missing competing phase is likelier than usual.", "The gap in r²SCAN+rVV10 is typically 20 to 30% too narrow, by our tests.", "With spin–orbit coupling a gap in r²SCAN+rVV10 is usually too narrow, so it needn't be nearer the real one than the gap without."], "caution": "Some of these results are doubtful; see the notes after them.", "values": {"refractive_index_at_long_wavelengths": 2.19, "electronic_permittivity": 4.78, "refractive_index_at_589_nm": 2.29, "refractive_index_at_589_nm_by_polarisation": {"across c": 2.3, "along c": 2.28}, "birefringence_at_long_wavelengths": 0.018, "birefringence_at_589_nm": 0.018, "abbe_number": 14, "onset_of_direct_absorption_at_1_per_μm_eV": 3.56, "onset_above_band_gap_eV": 0.25, "onset_of_direct_absorption_at_10_per_μm_eV": 3.66, "direct_absorption_at_589_nm_per_μm": 0, "efficiency_of_an_ideal_solar_cell_0.5_μm_thick_by_direct_absorption_percent": 1.3}, "structure": {"cell": {"a": 7.492, "c": 19.459}, "sites": [["Rb", "3a", 0, 0, 0], ["Ac", "3a", 0, 0, 0.2158], ["Ac", "3a", 0, 0, 0.7349], ["Pa", "3a", 0, 0, 0.5305], ["S", "9b", 0.041, 0.3481, 0.1269], ["S", "9b", 0.0914, 0.7119, 0.2861]], "relaxed_in": "r²SCAN+rVV10", "starting_structure": "a calculated one from the Alexandria database"}, "ground_state": {"method": "r²SCAN+rVV10", "program": "dft", "energy_above_hull_meV_per_atom": 84, "magnetic_order": "none"}, "notes_on_the_results": {"notes": ["Every transition is moved up by 1.10 eV, which makes the least direct gap 3.37 eV, as in HSE06. The band gap in HSE06 is 3.31 eV, and without phonons nothing is absorbed between the two.", "The transition across r²SCAN+rVV10's least direct gap, at the zone-boundary point k = (0, 0, 1.5), is forbidden or nearly so: its Kane energy 2|p|²/m is under 0.01 eV. The first transition at that point whose mean Kane energy is 1 eV or more lies 2.45 eV higher.", "Some polarisation reaches 1 per μm at 3.46 eV, and at 3.58 eV all of them do, a spread of 0.12 eV. By axis, it is first reached at 3.58 eV across c and 3.46 eV along c. In between, the strongest absorption falls back to 0.67 per μm, at 3.53 eV.", "Up to 10 eV, the mean ε₂, smoothed by 0.1 eV, has peaks of 4.3 at 4.1 eV and 7.1 at 6.2 eV.", "Spin–orbit coupling, which is left out, narrows the least direct gap by 0.25 eV, and may move the onsets by as much."]}, "run_times": {"this_property": ["HSE06 single point with band energies (10 atoms, 3×3×3 k-mesh, bands at 3 k-points): 2.8 min on 16 vCPUs (Intel Xeon).", "r²SCAN+rVV10 single point with independent-particle optics, 2 runs (10 atoms, 4×4×4 k-mesh): 75 s (1 k-point for the optics, 56 empty bands) and 16 min (92 empty bands, k·p interpolation between the k-points) on 4 vCPUs (Intel Xeon).", "Together these used 1.9 vCPU-hours."]}}